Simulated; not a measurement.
{"formula": "Ca4O(PO4)2", "space_group": "P2_1", "property": "electronic permittivity and Born charges", "method": {"name": "HSE06 perturbation theory, with the ions held, on the structure from r²SCAN", "program": "dft", "known_error": "In our tests of HSE06 on 19 crystals without moments, the electronic permittivity was typically 2% from the measured one, and at worst 35% too low."}, "notes": ["The indices and the reflectance, at normal incidence, hold well below the gap and above the vibrations, and the polarisability is by Clausius and Mossotti's relation. A single permittivity is a mean over directions, and the single index and the reflectance follow from the mean electronic permittivity. The principal indices are listed lowest first, and the birefringence is their spread.", "Tensors have x along a and y in the plane of a and b, and a Born tensor is that of the atom at its site's listed position, with a row for each direction of the field. An element's sites are numbered in the structure's order.", "The structure's stability wasn't tested in HSE06.", "The remaining notes are on the crystal's structure and ground state.", "The gap in r²SCAN is typically 20 to 30% too narrow, by our tests."], "values": {"electronic_permittivity": 2.72, "refractive_index": 1.65, "principal_refractive_indices": [1.646, 1.646, 1.654], "birefringence": 0.008, "reflectance_below_the_gap": 0.06, "electronic_polarisability_Å3_per_formula_unit": 17.1, "electronic_permittivity_tensor": [[2.71, 0, 0.01], [0, 2.71, 0], [0.01, 0, 2.74]], "born_charges_e": [{"site": "Ca1", "mean": 2.37, "tensor": [[2.48, 0.23, 0.06], [0.28, 2.25, 0.2], [0.02, 0.12, 2.38]]}, {"site": "Ca2", "mean": 2.38, "tensor": [[2.51, -0.01, 0.04], [-0.16, 2.31, 0.03], [-0.07, 0.02, 2.31]]}, {"site": "Ca3", "mean": 2.4, "tensor": [[2.21, 0.02, 0.02], [-0.03, 2.75, -0.05], [0.03, -0.1, 2.24]]}, {"site": "Ca4", "mean": 2.36, "tensor": [[2.33, 0.23, -0.02], [0.14, 2.46, 0.16], [-0.08, 0.18, 2.28]]}, {"site": "Ca5", "mean": 2.46, "tensor": [[2.46, -0.03, -0.07], [0.01, 2.31, -0.16], [0.02, -0.1, 2.6]]}, {"site": "Ca6", "mean": 2.43, "tensor": [[2.31, -0.1, 0.02], [0, 2.54, 0.13], [0.06, 0.1, 2.45]]}, {"site": "Ca7", "mean": 2.35, "tensor": [[2.53, 0.02, 0.06], [-0.09, 2.14, 0.15], [0.09, 0.11, 2.37]]}, {"site": "Ca8", "mean": 2.4, "tensor": [[2.53, -0.03, -0.1], [-0.16, 2.32, 0.04], [-0.03, 0.01, 2.35]]}, {"site": "P1", "mean": 3.24, "tensor": [[3.08, -0.15, 0.04], [-0.15, 3.2, 0.14], [0.02, 0.07, 3.44]]}, {"site": "P2", "mean": 3.3, "tensor": [[3.24, 0.16, -0.01], [0.15, 3.23, 0.05], [0.02, -0.09, 3.43]]}, {"site": "P3", "mean": 3.22, "tensor": [[3.06, 0.08, 0.16], [0.04, 3.3, -0.06], [0.12, -0.02, 3.3]]}, {"site": "P4", "mean": 3.31, "tensor": [[3.43, 0.02, -0.09], [0.06, 3.12, -0.17], [-0.08, -0.1, 3.39]]}, {"site": "O1", "mean": -1.7, "tensor": [[-2.17, -0.15, -0.3], [-0.16, -1.44, -0.1], [-0.29, -0.05, -1.49]]}, {"site": "O2", "mean": -1.69, "tensor": [[-2.03, 0.33, -0.21], [0.33, -1.63, 0.21], [-0.17, 0.22, -1.4]]}, {"site": "O3", "mean": -1.75, "tensor": [[-1.99, -0.32, -0.46], [-0.34, -1.54, -0.38], [-0.42, -0.3, -1.71]]}, {"site": "O4", "mean": -1.73, "tensor": [[-2.3, -0.53, -0.02], [-0.55, -1.6, -0.01], [-0.02, -0.03, -1.3]]}, {"site": "O5", "mean": -1.76, "tensor": [[-1.58, 0.28, 0.2], [0.3, -2.2, -0.26], [0.21, -0.19, -1.5]]}, {"site": "O6", "mean": -1.77, "tensor": [[-1.41, -0.03, 0.18], [-0.01, -1.54, 0.24], [0.19, 0.26, -2.36]]}, {"site": "O7", "mean": -1.78, "tensor": [[-1.39, 0.07, 0.03], [0.08, -1.44, 0.26], [-0.02, 0.26, -2.51]]}, {"site": "O8", "mean": -2.22, "tensor": [[-2.1, 0.05, -0.13], [0.04, -2.26, 0], [-0.15, 0, -2.29]]}, {"site": "O9", "mean": -1.78, "tensor": [[-1.35, 0.03, -0.03], [0.04, -2.16, -0.41], [-0.03, -0.52, -1.83]]}, {"site": "O10", "mean": -2.14, "tensor": [[-2.07, 0.07, 0.01], [0.07, -2.18, 0.07], [0.04, 0.06, -2.17]]}, {"site": "O11", "mean": -1.75, "tensor": [[-1.45, -0.12, 0.05], [-0.11, -2.18, 0.02], [0.01, 0.04, -1.63]]}, {"site": "O12", "mean": -1.75, "tensor": [[-1.37, 0.12, -0.21], [0.16, -1.82, 0.46], [-0.23, 0.44, -2.04]]}, {"site": "O13", "mean": -1.74, "tensor": [[-1.36, 0.06, 0.09], [0.07, -1.93, -0.37], [0.11, -0.36, -1.92]]}, {"site": "O14", "mean": -1.74, "tensor": [[-1.32, -0.17, 0.18], [-0.2, -1.62, 0.51], [0.18, 0.42, -2.28]]}, {"site": "O15", "mean": -1.7, "tensor": [[-1.91, 0.37, 0.22], [0.39, -1.63, -0.28], [0.22, -0.25, -1.57]]}, {"site": "O16", "mean": -1.75, "tensor": [[-2.2, -0.24, 0.45], [-0.22, -1.36, 0.03], [0.43, 0.07, -1.68]]}, {"site": "O17", "mean": -1.71, "tensor": [[-2.21, -0.39, -0.04], [-0.4, -1.57, 0.1], [-0.06, 0.13, -1.36]]}, {"site": "O18", "mean": -1.76, "tensor": [[-1.95, 0.57, -0.12], [0.54, -1.82, 0.05], [-0.12, 0.01, -1.5]]}]}, "measured": ["Measured: refractive index 1.647 (hilgenstockite, at 589 nm, greatest principal value).", "Measured: refractive index 1.656 (at 589 nm, greatest principal value).", "Measured: refractive index 1.643 (monoclinic (hilgenstockite), at 589 nm, least principal value)."], "structure": {"cell": {"a": 6.999, "b": 11.944, "c": 9.432, "beta": 90.85}, "sites": [["Ca", "2a", 0.0133, 0, 0.3628], ["Ca", "2a", 0.0324, 0.7748, 0.8935], ["Ca", "2a", 0.2301, 0.2348, 0.4683], ["Ca", "2a", 0.248, 0.5098, 0.0127], ["Ca", "2a", 0.2583, 0.0395, 0.7436], ["Ca", "2a", 0.2708, 0.7312, 0.2526], ["Ca", "2a", 0.4675, 0.2297, 0.1027], ["Ca", "2a", 0.4867, 0.9848, 0.4127], ["P", "2a", 0.2319, 0.3229, 0.7852], ["P", "2a", 0.239, 0.008, 0.0895], ["P", "2a", 0.2368, 0.4726, 0.3198], ["P", "2a", 0.2904, 0.7571, 0.6248], ["O", "2a", 0.0425, 0.2985, 0.7064], ["O", "2a", 0.0797, 0.5491, 0.2612], ["O", "2a", 0.0825, 0.958, 0.9929], ["O", "2a", 0.096, 0.6955, 0.6263], ["O", "2a", 0.1653, 0.1172, 0.1596], ["O", "2a", 0.2089, 0.4347, 0.4745], ["O", "2a", 0.2288, 0.2952, 0.9446], ["O", "2a", 0.2309, 0.0592, 0.5099], ["O", "2a", 0.2476, 0.3655, 0.227], ["O", "2a", 0.2645, 0.6932, 0.0156], ["O", "2a", 0.2705, 0.4509, 0.774], ["O", "2a", 0.2901, 0.9293, 0.2137], ["O", "2a", 0.2891, 0.8419, 0.75], ["O", "2a", 0.3276, 0.8143, 0.4835], ["O", "2a", 0.3851, 0.2528, 0.7113], ["O", "2a", 0.4137, 0.0373, -0.0014], ["O", "2a", 0.4218, 0.5406, 0.314], ["O", "2a", 0.4585, 0.6748, 0.6578]], "relaxed_in": "r²SCAN", "starting_structure": "a measured one from the Crystallography Open Database"}, "ground_state": {"method": "r²SCAN", "program": "dft", "energy_above_hull_meV_per_atom": 0, "magnetic_order": "none"}, "run_times": {"this_property": ["HSE06 single point (60 atoms, 4 k-points): 36 s on 16 vCPUs (AMD EPYC).", "HSE06 DFPT permittivity and Born charges with their ground state (60 atoms, 4 k-points, further k-points of its own for the field's response): 7.5 min on 32 vCPUs (Intel Xeon).", "Together these used 4.1 vCPU-hours."]}}